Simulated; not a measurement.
{"formula": "BaZnP2O7", "space_group": "P-1", "property": "point defect", "of": {"defect": "N on O's site", "site": ["O", "2i", 0.2702, 0.6275, 0.0901]}, "method": {"name": "HSE06 supercell at one k-point, with the atoms held where r²SCAN left them after a search in PBEsol, and corrected for its size", "program": "VASP 6.6.1, with our DFT code for the band gap and the permittivities, and pydefect 0.10.1 for the correction"}, "notes": ["Charges from +1 to −1 were calculated, in a supercell of 88 atoms whose images lie 10.3 Å apart. There, at one mean-value k-point, away from Γ, VASP relaxed eleven defect structures with PBEsol, and then, with r²SCAN, the best at each charge that the defect held. A relaxation stops, often at its first step in the second functional, once it is predicted to gain under 4 meV more in the first or 8 meV in the second, and that gain is counted. One that runs out of steps may have up to 50 meV left. The size correction (after Kumagai and Oba) uses a static permittivity of 7.0 to 10.5 by axis. Of three sites it is on the one that is lowest at a charge of −1, by 0.67 and 1.29 eV in PBEsol. Its other charges were started only there, and on another site its levels may differ. Of the seven sites that O has, only three were calculated.", "Only the nearest neighbours are listed, so longer bonds may be left out.", "The remaining notes are on the crystal's structure and ground state.", "The gap in r²SCAN is typically 20 to 30% too narrow, by our tests."], "caution": "Some of these results are doubtful; see the notes after them.", "structure": {"cell": {"a": 5.311, "b": 7.357, "c": 7.595, "alpha": 102.57, "beta": 92.5, "gamma": 94.11}, "sites": [["Ba", "2i", 0.2018, 0.2765, 0.4317], ["Zn", "2i", 0.2007, 0.1119, 0.8946], ["P", "2i", 0.2972, 0.7689, 0.2855], ["P", "2i", 0.2949, 0.6887, 0.8998], ["O", "2i", 0.0677, 0.8857, 0.2974], ["O", "2i", 0.1112, 0.8447, 0.9061], ["O", "2i", 0.2153, 0.5218, 0.7534], ["O", "2i", 0.2702, 0.6275, 0.0901], ["O", "2i", 0.2951, 0.6521, 0.426], ["O", "2i", 0.4315, 0.2311, 0.1031], ["O", "2i", 0.4559, 0.1087, 0.7033]], "relaxed_in": "r²SCAN", "starting_structure": "a measured one from the Crystallography Open Database"}, "values": {"host_band_gap_eV": 6.51, "stable_charges": [1, 0, -1], "transition_levels": [{"charges": "+1/0", "above_valence_band_eV": 0.61, "below_conduction_band_eV": 5.9}, {"charges": "0/-1", "above_valence_band_eV": 2.3, "below_conduction_band_eV": 4.21}]}, "ground_state": {"method": "r²SCAN", "program": "our DFT code", "energy_above_hull_meV_per_atom": 0, "magnetic_order": "none"}, "notes_on_the_results": {"notes": ["VASP then ran HSE06 on three of the defect's structures and on the perfect cell, with the atoms held. Those are the states that were stable in r²SCAN or might become so, and the hybrid hasn't tested any other charge. The valence-band top is the perfect cell's highest level, moved by r²SCAN's step from its k-point to the true top, and the gap of 6.5 eV is HSE06's by our DFT code.", "As the Fermi level rises through the gap, the defect's charge goes from +1 to 0, then −1. (+1/0) lies 0.61 eV above the valence-band top and 5.90 eV below the conduction-band bottom. (0/−1) lies 2.30 eV above the valence-band top and 4.21 eV below the conduction-band bottom.", "Counting from the valence-band top, the study from r²SCAN's energies, in the same gap, has (+1/0) at 0.48 eV; (0/−1) at 2.37 eV.", "At a charge of −1, it has 2 P at 1.59 Å, where O had 2 P at 1.61 Å. At a charge of 0, with one unpaired electron and 72% of the atoms' spin on one N, it has 2 P at 1.67 Å, where O had 2 P at 1.61 Å. At a charge of +1, it has 2 P at 1.64 to 1.72 Å and 1 O at 1.65 Å, where O had 2 P at 1.61 Å, and lies 0.4 Å off the site.", "In the study in r²SCAN, the last hole at a charge of +1 is bound hardly more deeply, if at all, than one that traps itself in the perfect crystal, which gains 0.73 eV with its self-interaction avoided. So it may belong or pass to the host, and that charge may not be stable. HSE06 often makes so wide a gap too narrow, by a few tenths of an eV or, in the widest, by over 2 eV, so levels may lie further from one edge or both than is given, and one just inside the true gap may be missed."], "on_the_method": {"known_error": "Only two deep acceptors' levels were checked, which were 0.06 and 0.13 eV deeper than measured."}}, "run_times": {"this_property": ["Our DFT code, r²SCAN single point (22 atoms, 36 k-points): 15 s on 4 vCPUs (AMD EPYC).", "Our DFT code, HSE06 single point with band energies (22 atoms, 24 k-points, bands at 1 k-point): 89 s on 16 vCPUs (AMD EPYC).", "Our DFT code, r²SCAN single point with band energies (22 atoms, 72 k-points, bands at 4 k-points): 10 s on 16 vCPUs (AMD EPYC).", "Our DFT code, r²SCAN DFPT Γ-point phonons, permittivity and Born charges with their ground state (22 atoms, 36 k-points, further k-points of its own for the field's response): 50 s on 16 vCPUs (AMD EPYC).", "pydefect, finite-size charge corrections, 12 runs: 2 to 3 s each on 4 vCPUs, summing to 26 s.", "Its runs, timed or not, include those on the perfect crystal, and the semilocal search for the defect's structures."]}}